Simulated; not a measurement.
{"formula": "Ag7Au5", "space_group": "Pmm2", "property": "plasma frequency and Fermi velocity", "method": {"name": "r²SCAN", "program": "The DFT code and BoltzTraP2 26.3.1", "known_error": "In our tests on 28 metals, its plasma frequencies missed the measured ones by 13% in the median and were mostly too high, most of all in the magnets Fe and FeSn, at 1.7 and 2.6 times the measured."}, "notes": ["The sums over the Fermi surface are at 300 K, without spin–orbit coupling. The plasma frequency is Drude's, unscreened. All electrons are taken to have one mean free path λ, which isn't calculated. Correlations that make electrons heavier are left out."], "caution": "Some of these results are doubtful; see the notes after them.", "values": {"plasma_frequency_eV": 7.86, "rms_fermi_velocity_1e5_m_per_s": 12.6, "resistivity_times_mean_free_path_1e-16_ohm_m2": 10.3, "lowest_plasma_frequency_eV": 7.44, "highest_plasma_frequency_eV": 8.47, "resistivity_times_mean_free_path_along_best_axis_1e-16_ohm_m2": 8.77, "resistivity_times_mean_free_path_along_worst_axis_1e-16_ohm_m2": 11.5}, "structure": {"cell": {"a": 2.9, "b": 8.716, "c": 8.24}, "sites": [["Ag", "1a", 0, 0, 0], ["Ag", "1a", 0, 0, 0.4961], ["Ag", "1d", 0.5, 0.5, 0.2456], ["Ag", "2g", 0, 0.3346, 0.4986], ["Ag", "2h", 0.5, 0.1634, 0.7467], ["Au", "1d", 0.5, 0.5, 0.7459], ["Au", "2g", 0, 0.3306, 0.9955], ["Au", "2h", 0.5, 0.1697, 0.25]], "relaxed_in": "r²SCAN", "starting_structure": "a calculated one from the Alexandria database"}, "ground_state": {"method": "r²SCAN", "program": "dft", "energy_above_hull_meV_per_atom": 23, "magnetic_order": "none"}, "notes_on_the_results": {"notes": ["The plasma frequency is 8.47 eV along a, 7.62 along c and 7.44 along b, with a root mean square of 7.86. On their own k-mesh, these sums have 0.26 states per eV and atom at the Fermi level.", "The resistivity times λ is 8.77 × 10⁻¹⁶ Ω m² along a, 11.1 along c and 11.5 along b, with a harmonic mean of 10.3.", "A check of the slopes at some points suggests that the interpolation makes the plasma frequency about 4% too low."]}, "run_times": {"this_property": ["r²SCAN single point with band energies, 58 runs (12 atoms, 224 k-points): from 17 s (bands at 78 k-points) to 2.3 min (bands at 595 k-points) on 16 vCPUs, summing to 73 min.", "BoltzTraP2, band interpolation and Boltzmann transport, 5 runs (12 atoms): from 16 s (12 bands, 78 irreducible k-points) to 60 s (12 bands, 2,992 irreducible k-points) on 4 vCPUs (Intel Xeon), summing to 2.3 min.", "BoltzTraP2, band interpolation and Boltzmann transport, 2 runs (12 atoms, 12 bands): 3.9 min (8,096 irreducible k-points) and 14 min (16,646 irreducible k-points) on 32 vCPUs.", "Together these used 29 vCPU-hours."]}}